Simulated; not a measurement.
{"formula": "TlMnGaF6", "space_group": "P312", "property": "magnetic ground state among collinear orders", "method": {"name": "r²SCAN+U (U = 1.7 eV on Mn)", "program": "dft", "known_error": "On oxides and halides with a U in our tests, it told rightly whether a magnet has a net moment or is an antiferromagnet in 158 of 184, missed measured ordered moments by 0.3 μB on average, and gave an order to 10 of 11 that really have none. Its competing phases and elements may have used any of our builds. Put on one zero, their energies agreed within 0.13 meV per atom in nine of ten, but about one magnetic run in fifty ended in another state."}, "notes": ["The moments are spins alone, and a site's is that within a sphere whose radius is about 0.4 of its atom's shortest bond.", "The values with spin–orbit coupling rest on a further run, with no atom moved and the spins started along c. All the others leave it out.", "In our tests on five chlorides and bromides, the gap in r²SCAN with a U was up to 1.5 eV too narrow. We have tested no fluoride, whose gap may be several eV too narrow.", "With spin–orbit coupling a gap in r²SCAN+U is usually too narrow, so it needn't be nearer the real one than the gap without."], "caution": "Some of these results are doubtful; see the notes after them.", "values": {"magnetic_order": "ferromagnetic", "kind_of_order_is_decided_in_this_method": false, "net_moment_μB_per_formula_unit": 5.0, "magnetisation_T": 0.39, "site_moments_μB": {"Mn": 4.28}, "with_spin_orbit": {"sizes_of_spin_moments_μB": {"Mn": 4.28}, "net_spin_moment_μB_per_formula_unit": 5.0}, "without_it_on_the_same_k_points": {"sizes_of_spin_moments_μB": {"Mn": 4.28}, "net_spin_moment_μB_per_formula_unit": 5.0}}, "structure": {"cell": {"a": 5.439, "c": 5.907}, "sites": [["Tl", "1a", 0, 0, 0], ["Mn", "1d", "1/3", "2/3", 0.5], ["Ga", "1f", "2/3", "1/3", 0.5], ["F", "6l", 0.395, 0.0305, 0.682]], "relaxed_in": "r²SCAN+U (U = 1.7 eV on Mn)", "starting_structure": "a calculated one from the Alexandria database"}, "ground_state": {"method": "r²SCAN+U", "program": "dft", "energy_above_hull_meV_per_atom": 22}, "notes_on_the_results": {"notes": ["The lowest orders that were compared lie within 1 meV per magnetic atom of each other, so in this method the crystal would order only below about 10 K, if at all, unless other pairs of spins couple more strongly.", "The magnetic order is undecided, since the lowest states are too close to rank with confidence. One of them has opposed spins and no net moment, and the values are for another.", "This is the lowest state found from four collinear starts. With the full k-points, and relaxed only where that promised a gain, the best other state, in which the share of Mn–Mn pairs that are opposed is 2/3 at 5.44 Å and all at 5.91 Å, lies within 0.1 meV per Mn of it. The gap depends on the order: in r²SCAN+U and on the same k-points, another state, with opposed spins and no net moment, has a gap that is 0.18 eV wider."]}}